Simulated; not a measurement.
{"formula": "Y8PtAs3Te4", "space_group": "R-3m", "property": "magnetic moments under pressure", "method": {"name": "r²SCAN+rVV10, from cells of slightly less and more volume with the shape and atoms relaxed, at 0 K", "program": "dft", "known_error": "In our tests of r²SCAN on three strongly magnetic metals, the net moment's fall with pressure was within 12% of the measured one in two of them, but three times too small in YFe₂, and in 29 crystals whose d ln m/d ln V was 1 or more, another meta-GGA found no magnetic order in half, and typically differed by a factor of two in the rest."}, "notes": ["The values leave out spin–orbit coupling."], "caution": "The crystal's structure or ground state is in some doubt; see the notes after the results.", "values": {"log_moment_slope_with_log_volume": 2.0, "hydrostatic_bulk_modulus_GPa": 70.9}, "structure": {"cell": {"a": 8.401, "c": 21.09}, "sites": [["Y", "6c", 0, 0, 0.2605], ["Y", "18h", 0.1628, 0.8372, 0.0724], ["Pt", "3a", 0, 0, 0], ["As", "9e", 0.5, 0, 0], ["Te", "3b", 0, 0, 0.5], ["Te", "9d", 0.5, 0, 0.5]], "relaxed_in": "r²SCAN+rVV10", "starting_structure": "a calculated one from the Alexandria database"}, "ground_state": {"method": "r²SCAN+rVV10", "program": "dft", "energy_above_hull_meV_per_atom": 41, "magnetic_order": "ferromagnetic", "kind_of_order_is_decided_in_this_method": false}, "notes_on_the_results": {"notes": ["With 2% less and more volume (steps of 0.02 in ln V), and the shape and atoms relaxed, in the same magnetic order, the pressure changes by +1.48 and −1.35 GPa, which is a bulk modulus of 70.9 GPa. Each 1% of volume changes a by 0.32% and c by 0.35%.", "The integral of the spin density's size, which is 0.12 μB per atom, changes by −3.34% when squeezed and by +4.65% when stretched, so d ln m/d ln V is 2.00. The net moment changes by −0.034 and +0.055 μB per formula unit.", "The remaining notes are on the crystal's structure and ground state.", "The magnetic order is undecided, since a rougher run with opposed spins, which are slight within the atomic spheres, ended near or below parallel spins and wasn't followed up. DFT often gives a metal weak moments that the real one lacks, so this one's may not be real."]}, "run_times": {"this_property": ["r²SCAN+rVV10 relaxation in a fixed cell, 5 runs (16 atoms, 6×6×6 k-mesh, spin-polarised): from 39 s (3 steps) to 76 s (4 steps) on 16 vCPUs (Intel Xeon), summing to 4.7 min."]}}